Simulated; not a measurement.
{"formula": "Ni8Ge2B3", "space_group": "Pmmn", "property": "phonon-limited electrical resistivity", "method": {"name": "Harmonic phonons and their coupling to the electrons by linear response in PBEsol, without spin–orbit coupling, and then the Boltzmann equation, whose result our own script scales to the converged plasma energy", "program": "dft", "known_error": "In our tests on 16 compounds, which were without spin–orbit coupling, it gave 0.45 to 1.6 times the measured resistivities, and typically 0.75 times."}, "notes": ["The mesh of phonons stands for a supercell 12 Å wide. The electrons' smearing of 0.4 eV, with which the phonons were calculated, can hide a weak charge-density wave. For the sums over the Fermi surface, the phonons and their coupling were interpolated onto a much denser mesh.", "The resistivity that is given without an axis is the inverse of the conductivity's mean over directions, the mean free path is a mean too, and the plasma energy a root mean square.", "In our tests on 19 superconductors, which were without spin–orbit coupling, λ in PBEsol missed the value inferred from experiment by a factor of 1.4 on average.", "It's in PBEsol since the DFT code's linear response in r²SCAN, as we've set it up, could have outlasted the time that we give a run."], "caution": "Some of these results are doubtful; see the notes after them.", "values": {"resistivity_300K_microohm_cm": 22, "resistivity_by_axis_300K_microohm_cm": {"a": 20, "b": 24, "c": 22}, "resistivity_rise_300K_percent_per_K": 0.39, "resistivity_77K_microohm_cm": 2.9, "resistivity_of_8nm_wire_along_best_of_three_axes_300K_microohm_cm": 42, "current_weighted_mean_free_path_300K_nm": 12, "drude_lifetime_300K_fs": 28, "electronic_thermal_conductivity_by_wiedemann_franz_300K_W_per_m_K": 33, "plasma_energy_eV": 2.8, "plasma_energy_by_axis_eV": {"a": 3.0, "b": 2.6, "c": 2.8}, "root_mean_square_fermi_speed_1e6_m_per_s": 0.35, "states_of_both_spins_at_fermi_level_per_eV_per_atom": 0.24, "electron_phonon_coupling_lambda": 0.16, "transport_electron_phonon_coupling": 0.17, "phonon_energy_below_which_half_of_the_transport_coupling_lies_meV": 20, "phonon_energy_below_which_half_of_the_resistivity_at_77K_lies_meV": 15}, "structure": {"origin_choice": 2, "cell": {"a": 2.929, "b": 14.52, "c": 6.017}, "sites": [["Ni", "2a", 0.25, 0.25, 0.0754], ["Ni", "2b", 0.25, 0.75, 0.2979], ["Ni", "4e", 0.25, 0.0235, 0.2006], ["Ni", "4e", 0.25, 0.1049, 0.6334], ["Ni", "4e", 0.25, 0.6634, 0.6594], ["Ge", "4e", 0.25, 0.6256, 0.0378], ["B", "2a", 0.25, 0.25, 0.4568], ["B", "4e", 0.25, 0.5327, 0.5402]], "relaxed_in": "r²SCAN", "starting_structure": "a measured one from the Crystallography Open Database"}, "ground_state": {"method": "r²SCAN", "program": "dft", "energy_above_hull_meV_per_atom": 0, "magnetic_order": "none"}, "notes_on_the_results": {"notes": ["The values aren't for the structure given, but for the one to which it relaxes again in PBEsol, where its volume is 0.8% smaller.", "In μΩ cm, the resistivity is 1207 times the transport coupling, λ_tr, over the square of the plasma energy in eV, times 0.90 for how fully 300 K excites the phonons, and times 0.96 for the rest: the current favours the states that scatter least, and the bands change within kT of the Fermi level. The rise with temperature and the value at 77 K are by Ziman's formula, which at 77 K lay 10 to 80% above the full Boltzmann equation in our tests.", "The wire is a square one along a, the best of three directions at right angles, whose walls scatter every electron diffusely. Wires in other directions may differ: in our two tests on cubic metals, they gave up to 7% more in NiAl, and about twice as much in ReO₃.", "The mean free path isn't scaled to the converged plasma energy, and its convergence with the mesh for the Fermi surface wasn't checked. With an eighth of the points on the mesh for the Fermi surface, the resistivity comes out within 1%, and the wire's differs by 1%. The full mesh's density of states is within 3% of the converged one. The phonons' own mesh wasn't refined. At q = (0, 0.5, 0), q = (0, 0.5, 0.5), q = (0.5, 0.5, 0) and q = (0.5, 0.5, 0.5) in the reciprocal axes of the cell that is given, where a distortion would double the primitive cell, the phonons are merely interpolated, so an instability there could be missed."]}, "run_times": {"this_property": ["PBEsol single point (26 atoms, 36 k-points): 17 s on 4 vCPUs (Intel Xeon).", "PBEsol single point (26 atoms, 378 k-points): 10 s on 16 vCPUs (AMD EPYC).", "PBEsol relaxation (26 atoms, 160 k-points, 7 steps): 25 s on 16 vCPUs (Intel Xeon).", "PBEsol DFPT electron–phonon coupling with its ground state, Boltzmann resistivity and Eliashberg equations (26 atoms, 216 k-points, 8-point q-mesh, 4,096-point fine k- and q-mesh): 2.2 h on 60 vCPUs (Intel Xeon).", "Together these used 130 vCPU-hours."]}}